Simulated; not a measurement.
{"property": "binding energies and charge levels of a defect pair", "host": "monoclinic ZrO₂", "formula": "ZrO2", "space_group": "P2_1/c", "defect": "Ta on a site of Zr next to a vacancy of Zr", "symbol": "Ta_Zr–v_Zr", "method": "The defects' values and the gaps are calculated by DFT, and not measured. The main ones are the hybrid HSE06's, with PBE0's and r²SCAN's beside them where those were obtained. The program is the DFT code, a plane-wave PAW code, at 420 eV, with one mean-value k-point in each supercell. In every functional the cell is held at r²SCAN's lattice, and the host's sites and the distances between them are r²SCAN's. At each charge r²SCAN relaxed many starts in the small cell (sites, bonds made or broken, spins and random moves), and the best of those in the main cell. HSE06 then relaxed the best few at the charges that might be stable, with further starts where a carrier might settle on one atom. PBE0, whose gap is wider, relaxed HSE06's lowest states again. Charged cells have Kumagai and Oba's correction (Phys. Rev. B 89, 195205), by our own code, with the static permittivity. Band edges are the perfect crystal's in the same functional, a hybrid's from a coarse mesh plus r²SCAN's change to a fine one, and they aren't shifted to the measured gap. As a check of the size, r²SCAN's lowest structures were relaxed again in the large cell. There is no spin–orbit coupling, dispersion term or vibrational energy. Each run's spin is collinear and fixed. Open shells with no net spin were tried only on dangling bonds in a covalent crystal, or where some moments had turned over by themselves. Holes on separate anions were mostly tried only with parallel spins, so their net spin is undecided.", "known_error": "Against 60 measured levels of pairs, most of them in Si and none a deep one in an oxide, this method's HSE06 missed by 0.09 eV on average and by at most 0.42, so close levels or spins may be in the wrong order, and 14 of the 60 came out metastable or at or beyond a band's edge. Against 18 measured binding energies HSE06 missed by 0.21 eV on average and by at most 0.74, nearly always binding too strongly. Other functionals' values weren't checked against measurements. Levels in wide-gap oxides and nitrides are probably less sure, since they move with the share of exact exchange. The large cell moved about 95% of r²SCAN's levels and bindings by 0.09 eV or less, though it tends to move a layered host's further. Searching 61 defects again, with three times the random moves, found a lower state in HSE06 for 5 of them, by 0.2 to 0.5 eV, and at 7 of 183 stable charges.", "definitions": "The two parts are nearest neighbours of their kinds of site, and an interstitial lies beside its partner or on an atom beside it. A binding energy is the separate parts' energy less the pair's, so it's positive where they attract. At a fixed charge the parts share it in the cheapest way that their counted states allow, which may leave a hole (h⁺) or an electron (e⁻) to the crystal. At a given Fermi level each has its own stable charge, and electrons come and go at that level. A neutral defect is the lowest of its neutral state and its charged ones with their carriers given to the crystal, at the band's edge or self-trapped. Each charge has the lowest sites, shape and spin that were found for it, so a level may join states on unlike sites. Levels are thermodynamic. Stable charges, structures and unlabelled values are HSE06's. A level at or just beyond an edge is of a localised state, and may lie inside the real gap, above all where HSE06's is too narrow. Another functional's values are for the same charges, from its own valence band, and may lie outside its own gap. They're left out where no such state was obtained in it, or its lowest isn't counted. A state isn't counted if a carrier has over 30% of its weight spread on the far half of the atoms, so shallow, hydrogen-like levels are missing, and such a donor or acceptor shows as charged across the gap. Nor is one in which the host breaks down at an extreme charge, by joining its anions with more holes than the parts bring or by further atoms leaving their sites, though most that have a milder charge's shape do count, as do most pairs with v_O at +2. Such states weren't searched in full. A state's energy is its cell's less the perfect cell's, with its electrons exchanged at the valence band's top and no reservoir for its atoms. Its nearest atoms are in Å from its middle. An atom's moment is the spin in its share of the cell, which can be a neighbour's dangling bond's. A small v is a vacancy.", "notes_with_values_in_HSE06_unless_they_name_another_method": ["Some of these results are doubtful; see the notes after them."], "band_gap_eV": {"HSE06": 5.21, "PBE0": 5.97, "r2SCAN": 4.16}, "binding_energies": {"at_fixed_charge": [{"reaction": "Ta_Zr(+1) + v_Zr(0) → Ta_Zr–v_Zr(+1)", "binding_eV": {"HSE06": 0.22, "PBE0": 0.22, "r2SCAN": 0.23}}, {"reaction": "Ta_Zr(+1) + v_Zr(-1) → Ta_Zr–v_Zr(0)", "binding_eV": {"HSE06": 0.47, "PBE0": 0.46, "r2SCAN": 0.41, "r2SCAN_in_the_large_cell": 0.43}}, {"reaction": "Ta_Zr(+1) + v_Zr(-4) → Ta_Zr–v_Zr(-3)", "binding_eV": {"HSE06": 1.04, "PBE0": 1.04, "r2SCAN": 1.02, "r2SCAN_in_the_large_cell": 0.99}}], "by_fermi_level_in_HSE06": [{"fermi_level": "the host's own trapped hole's", "reaction": "Ta_Zr(+1) + v_Zr(0) → Ta_Zr–v_Zr(+1)", "doubt": "Undecided, since in HSE06 it would move by -1.1 eV with the rearranged states that aren't counted.", "binding_eV": {"HSE06": 0.22}}, {"fermi_level": "mid-gap", "reaction": "Ta_Zr(+1) + v_Zr(-4) → Ta_Zr–v_Zr(-3)", "binding_eV": {"HSE06": 1.04}}, {"fermi_level": "the conduction band's bottom", "reaction": "Ta_Zr(0) + v_Zr(-4) → Ta_Zr–v_Zr(-3) + e⁻", "binding_eV": {"HSE06": 0.4}}], "between_neutral_defects_in_HSE06": {"binding_eV": {"HSE06": 3.07}, "with_their_carriers_in_the_crystal": []}, "further_apart_in_r2SCAN": {"charge": -3, "about": "Some pairings beyond nearest neighbours, on the nearest pair's kinds of site, each relaxed once at its spin, with no search. A negative energy means that it's bound more strongly.", "pairings": [{"sites_apart_Å": 4.56, "energy_above_the_nearest_pair_eV": {"r2SCAN": 0.53}}]}}, "stable_charges_in_HSE06": [1, 0, -3], "charge_transition_levels": [{"transition": "(+1/0)", "above_valence_band_eV": {"HSE06": 1.72, "PBE0": 2.1, "r2SCAN": 0.95}, "below_conduction_band_in_HSE06_eV": 3.49}, {"transition": "(0/-3)", "above_valence_band_eV": {"HSE06": 1.83, "PBE0": 2.21, "r2SCAN": 1.05, "r2SCAN_in_the_large_cell": 1.06}, "below_conduction_band_in_HSE06_eV": 3.38}], "levels_of_metastable_charges_between": [{"transition": "(0/-1)", "above_valence_band_eV": {"HSE06": 1.86, "PBE0": 2.24, "r2SCAN": 1.07, "r2SCAN_in_the_large_cell": 1.09}, "below_conduction_band_in_HSE06_eV": 3.35}, {"transition": "(-1/-2)", "above_valence_band_eV": {"HSE06": 2.16, "r2SCAN": 1.28}, "below_conduction_band_in_HSE06_eV": 3.05}, {"transition": "(-2/-3)", "above_valence_band_eV": {"HSE06": 1.47, "r2SCAN": 0.79}, "below_conduction_band_in_HSE06_eV": 3.73}], "parts_alone": {"Ta_Zr": {"stable_charges_in_HSE06": [1, 0], "charge_transition_levels": [{"transition": "(+1/0)", "above_valence_band_eV": {"HSE06": 4.57, "PBE0": 4.96, "r2SCAN": 3.87, "r2SCAN_in_the_large_cell": 3.87}, "below_conduction_band_in_HSE06_eV": 0.64}]}, "v_Zr": {"stable_charges_in_HSE06": [0, -1, -4], "charge_transition_levels": [{"transition": "(0/-1)", "above_valence_band_eV": {"HSE06": 1.96, "PBE0": 2.34, "r2SCAN": 1.13, "r2SCAN_in_the_large_cell": 1.1}, "below_conduction_band_in_HSE06_eV": 3.24}, {"transition": "(-1/-4)", "above_valence_band_eV": {"HSE06": 2.02, "PBE0": 2.41, "r2SCAN": 1.25, "r2SCAN_in_the_large_cell": 1.24}, "below_conduction_band_in_HSE06_eV": 3.19}], "levels_of_metastable_charges_between": [{"transition": "(-1/-2)", "above_valence_band_eV": {"HSE06": 2.06, "PBE0": 2.45, "r2SCAN": 1.31, "r2SCAN_in_the_large_cell": 1.33}, "below_conduction_band_in_HSE06_eV": 3.15}, {"transition": "(-2/-3)", "above_valence_band_eV": {"HSE06": 2.27, "PBE0": 2.65, "r2SCAN": 1.39, "r2SCAN_in_the_large_cell": 1.36}, "below_conduction_band_in_HSE06_eV": 2.93}, {"transition": "(-3/-4)", "above_valence_band_eV": {"HSE06": 1.73, "PBE0": 2.12, "r2SCAN": 1.05, "r2SCAN_in_the_large_cell": 1.04}, "below_conduction_band_in_HSE06_eV": 3.48}]}}, "states": [{"method": "HSE06", "charge": 1, "stable_for_fermi_levels_eV": [0.0, 1.72], "net_spin_μB": 0, "structure": "One O lies between the sites, with 2 O at 1.40 to 1.42 Å and 1 Zr at 2.70 Å. One Ta lies on a 7-fold site of Zr, with 7 O at 1.94 to 2.28 Å. A 3-fold site of O is empty, 1.68 Å from the O and 5.41 Å from the Ta. A 7-fold site of Zr is empty, 1.01 Å from the O and 3.40 Å from the Ta. The two empty sites are 2.07 Å apart. Those two atoms are 3.86 Å apart.", "energy_eV": {"HSE06": -1547.389}, "of_which_Kumagai_Oba_correction_eV": -0.187, "nearest_atoms": ["O -0.79 0.09 -0.24", "Ta 2.32 -2.09 0.45", "O -1.13 -1.00 0.58", "O -0.77 -0.35 -1.59", "O 1.89 -0.89 -1.02", "O 3.99 -1.08 0.74", "O 3.50 -3.57 -0.24", "O 1.40 -0.78 1.75", "O 0.84 -3.25 1.36", "O 3.13 -2.86 2.30", "O -3.62 2.01 -1.05", "O 1.20 -3.26 -1.15", "Zr -2.43 0.84 -2.26", "Zr -2.91 3.24 0.59", "O 0.88 2.04 1.58", "O 1.36 2.13 -1.26", "O -2.01 2.30 2.23", "O -1.15 2.30 -2.80", "O -1.09 4.10 0.70", "O -3.49 -0.68 -0.95"], "next_state_found": {"method": "HSE06", "higher_by_eV": {"HSE06": 0.22}, "net_spin_μB": 0, "structure": "One O lies between the sites, with 2 O at 1.40 to 1.42 Å and 1 Zr at 2.64 Å. One Ta lies on a 7-fold site of Zr, with 7 O at 1.93 to 2.26 Å. A 3-fold site of O is empty, 1.68 Å from the O and 4.07 Å from the Ta. A 7-fold site of Zr is empty, 1.12 Å from the O and 4.08 Å from the Ta. The two empty sites are 2.07 Å apart. Those two atoms are 3.13 Å apart."}}, {"method": "HSE06", "charge": 0, "stable_for_fermi_levels_eV": [1.72, 1.83], "net_spin_μB": 1, "structure": "One O lies between the sites, with 1 O at 1.30 Å and 2 Zr at 2.40 to 2.89 Å. One Ta lies on a 7-fold site of Zr, with 7 O at 1.82 to 2.41 Å. A 7-fold site of Zr is empty, 1.88 Å from the O and 3.91 Å from the Ta. A 3-fold site of O is empty, 1.06 Å from the O and 4.47 Å from the Ta. The two empty sites are 2.05 Å apart. Those two atoms are 4.63 Å apart. Its largest moments, in μB, are 0.53 on O and 0.42 on O.", "energy_eV": {"HSE06": -1545.668}, "of_which_Kumagai_Oba_correction_eV": 0, "nearest_atoms": ["O 0.25 -1.44 -0.54", "Ta -1.60 2.73 0.25", "O 0.28 -0.86 -1.71", "O -0.64 1.41 -0.56", "O -0.02 3.86 0.53", "O -0.92 2.11 2.08", "O -2.30 4.13 -1.10", "O -3.14 1.65 1.14", "Zr -1.76 -2.54 0.15", "O -2.76 4.29 1.47", "Zr 0.96 -2.10 2.53", "O -0.82 -3.04 1.96", "O 2.03 1.75 1.33", "O -2.91 1.67 -1.48", "O 2.40 -1.07 1.56", "O 2.99 -1.14 -1.40", "O 2.53 1.79 -1.52", "O -0.48 -3.99 -0.52", "O -2.37 -0.99 -1.18", "O -0.32 -0.55 3.08", "Zr 1.84 -2.12 -2.85", "O 1.91 -3.62 1.20", "O -2.74 -0.93 1.43"], "next_state_found": {"method": "HSE06", "higher_by_eV": {"HSE06": 0.07}, "net_spin_μB": 1, "structure": "One O lies between the sites, with 1 O at 1.30 Å and 1 Zr at 2.76 Å. One Ta lies on a 7-fold site of Zr, with 7 O at 1.92 to 2.26 Å. A 3-fold site of O is empty, 1.32 Å from the O and 5.39 Å from the Ta. A 7-fold site of Zr is empty, 1.40 Å from the O and 3.38 Å from the Ta. The two empty sites are 2.07 Å apart. Those two atoms are 4.35 Å apart. Its largest moments, in μB, are 0.63 on O and 0.33 on O."}}, {"method": "HSE06", "charge": -1, "stable_for_fermi_levels_eV": null, "net_spin_μB": 0, "structure": "One O lies between the sites, with 1 O at 1.43 Å and 2 Zr at 2.26 to 2.36 Å. One Ta lies on a 7-fold site of Zr, with 7 O at 1.81 to 2.39 Å. A 7-fold site of Zr is empty, 2.17 Å from the O and 3.92 Å from the Ta. A 3-fold site of O is empty, 1.42 Å from the O and 4.48 Å from the Ta. The two empty sites are 2.05 Å apart. Those two atoms are 4.93 Å apart.", "energy_eV": {"HSE06": -1543.812}, "of_which_Kumagai_Oba_correction_eV": 0.318}, {"method": "HSE06", "charge": -2, "stable_for_fermi_levels_eV": null, "net_spin_μB": 1, "structure": "One Ta lies on a 7-fold site of Zr, with 7 O at 1.89 to 2.33 Å. A 7-fold site of Zr is empty, 3.32 Å from the Ta. Its largest moments, in μB, are 0.79 on O and 0.20 on O.", "energy_eV": {"HSE06": -1541.65}, "of_which_Kumagai_Oba_correction_eV": 0.835}, {"method": "HSE06", "charge": -3, "stable_for_fermi_levels_eV": [1.83, 5.21], "net_spin_μB": 0, "structure": "One Ta lies on a 7-fold site of Zr, with 7 O at 1.83 to 2.34 Å. A 7-fold site of Zr is empty, 3.17 Å from the Ta.", "energy_eV": {"HSE06": -1540.178}, "of_which_Kumagai_Oba_correction_eV": 1.409, "nearest_atoms": ["Ta 1.17 -0.23 1.05", "O -0.28 0.90 1.09", "O 0.71 -0.89 -0.64", "O 0.13 -1.69 1.85", "O 0.02 1.89 -1.79", "O 2.00 1.24 2.52", "O 2.40 1.31 -0.05", "O 2.97 -1.32 0.21", "O 2.40 -1.25 2.76", "O -1.94 -1.39 -2.62", "O -2.88 1.46 0.10", "O -2.42 -1.48 0.24", "O -2.46 1.41 -2.85"], "next_state_found": {"method": "HSE06", "higher_by_eV": {"HSE06": 0.03}, "net_spin_μB": 0, "structure": "One Ta lies on a 7-fold site of Zr, with 7 O at 1.81 to 2.32 Å. A 7-fold site of Zr is empty, 3.90 Å from the Ta."}}, {"method": "HSE06", "charge": -4, "stable_for_fermi_levels_eV": null, "net_spin_μB": 1, "structure": "One Ta lies on a 7-fold site of Zr, with 7 O at 1.89 to 2.32 Å. A 7-fold site of Zr is empty, 3.22 Å from the Ta. Its largest moments, in μB, are 0.59 on Ta.", "energy_eV": {"HSE06": -1534.82}, "of_which_Kumagai_Oba_correction_eV": 2.181}, {"method": "HSE06", "charge": -5, "stable_for_fermi_levels_eV": null, "net_spin_μB": 0, "structure": "One Ta lies on a 7-fold site of Zr, with 7 O at 2.03 to 2.38 Å. A 7-fold site of Zr is empty, 4.26 Å from the Ta.", "energy_eV": {"HSE06": -1529.097}, "of_which_Kumagai_Oba_correction_eV": 2.951}], "search": {"charges_tried": [-5, -4, -3, -2, -1, 0, 1, 2, 3], "r2SCAN_relaxations_in_the_small_cell": 569, "r2SCAN_relaxations_in_the_main_cell": 69, "HSE06_relaxations": 54}, "host_crystal": {"lattice": "relaxed in r²SCAN", "primitive_cell_Å": ["5.1540 0.0000 -0.0098", "0.0000 5.2256 0.0000", "-0.8618 0.0000 5.2606"], "atoms_Å": ["Zr 0.9036 0.2201 1.5249", "Zr 3.3885 5.0055 3.7259", "Zr 3.8195 2.8328 1.0956", "Zr 0.4727 2.3927 4.1552", "O -0.1904 3.8812 2.7459", "O 4.4826 1.3444 2.5049", "O 4.0516 1.2684 5.1352", "O 0.2405 3.9572 0.1156", "O 1.6574 0.8734 3.4432", "O 2.6348 4.3522 1.8076", "O 2.2039 3.4861 4.4379", "O 2.0883 1.7394 0.8129"], "static_permittivity_in_r2SCAN_xx_yy_zz": [22.5, 21.0, 16.8], "supercells": {"small": {"atoms": 72, "nearest_image_Å": 9.6}, "main": {"atoms": 144, "nearest_image_Å": 12.5, "matrix": [[-1, -2, -1], [1, -2, 1], [-2, 1, 1]], "k_point": [0.23, -0.23, 0.208]}, "large": {"atoms": 288, "nearest_image_Å": 16}}}, "notes_on_the_results": {"notes_with_values_in_HSE06_unless_they_name_another_method": ["Ta_Zr–v_Zr(+1) has more of the host's atoms off their sites than at -3, so its further carriers may be held by the rearranged host as much as by the defect.", "Ta_Zr–v_Zr(0) has more of the host's atoms off their sites than at -3, so its further carriers may be held by the rearranged host as much as by the defect.", "Ta_Zr–v_Zr(+2) has a state in which atoms of the host have joined or left their sites to take the further holes, which isn't counted. It would lie under the less positive charges for a Fermi level below 0.64 eV.", "Ta_Zr(+3) has a state in which atoms of the host have joined or left their sites to take the further holes, which isn't counted. It would lie under the less positive charges for a Fermi level below 0.52 eV.", "v_Zr(0) has more of the host's atoms off their sites than at -4, so its further carriers may be held by the rearranged host as much as by the defect.", "v_Zr(-1) has more of the host's atoms off their sites than at -4, so its further carriers may be held by the rearranged host as much as by the defect.", "In r²SCAN, at some Fermi levels, the atoms of v_Zr are lower as another defect of charge +1, which isn't counted. There: One O lies 0.83 Å from a 7-fold site of Zr, with 2 O at 1.31 to 1.40 Å. A 3-fold site of O is empty, 1.84 Å from the O. Its largest moments, in μB, are 0.40 on O, 0.39 on O and 0.10 on O.", "v_Zr(+1) has a state in which atoms of the host have joined or left their sites to take the further holes, which isn't counted. It would lie under the less positive charges for a Fermi level below 0.80 eV.", "v_Zr(+2) has a state in which atoms of the host have joined or left their sites to take the further holes, which isn't counted. It would lie under the less positive charges for a Fermi level below 0.60 eV.", "In HSE06 the host traps a hole by itself, 0.17 eV from the band's edge, so a further one that a defect holds no more than 0.05 eV deeper isn't counted."]}, "run_times": ["search of many r²SCAN relaxations, four at a time, in the small cell, 15 runs (71 to 72 atoms): 732 to 3,264 s each on 16 vCPUs (AMD EPYC).", "r²SCAN relaxation, in the main cell, 71 runs: 39 to 409 s each on 8 vCPUs (AMD EPYC, Intel Xeon).", "HSE06 band edges, in the primitive cell (12 atoms): 15 s on 32 vCPUs (AMD EPYC).", "r²SCAN band edges, in the primitive cell, 2 runs (12 atoms): 4 to 33 s each on 32 vCPUs (AMD EPYC).", "HSE06 relaxation, in the main cell, 55 runs: 7 to 35 s each on one H100.", "r²SCAN relaxation, in the large cell, 6 runs: 4 to 11 s each on one H100.", "PBE0 relaxation, in the main cell, 6 runs: 6 to 15 s each on one H100.", "PBE0 band edges, in the primitive cell (12 atoms): 13 s on 32 vCPUs (AMD EPYC)."]}